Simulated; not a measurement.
{"formula": "ScCrTe4", "space_group": "Imma", "property": "magnetic ground state among collinear orders", "method": {"name": "r²SCAN+rVV10", "program": "dft", "known_error": "On metals of V to Ni other than oxides and halides in our tests, it told rightly whether a magnet has a net moment or is an antiferromagnet in 82 of 96, made strong magnets' net moments 14% too large on average, and gave moments to 13 of 22 that have no magnetic order. Its competing phases and elements may have used any of our builds. Put on one zero, their energies agreed within 0.13 meV per atom in nine of ten, but about one magnetic run in fifty ended in another state."}, "notes": ["The moments are spins alone, and a site's is that within a sphere whose radius is about 0.4 of its atom's shortest bond.", "A label such as Te1 counts that element's sites, in the structure's order.", "The values with spin–orbit coupling rest on a further run, with no atom moved and the spins started along c. All the others leave it out.", "Plain r²SCAN's moments in the antiferromagnetic metals that we tested were about right where the measured ones are large, but 1 to 2 μB too high where those are about 2 μB or less. Plain r²SCAN also gives moments, small or large, to many metals that have no magnetic order."], "caution": "Some of these results are doubtful; see the notes after them.", "values": {"magnetic_order": "antiferromagnetic", "kind_of_order_is_decided_in_this_method": false, "net_moment_μB_per_formula_unit": 0.0, "site_moments_μB": {"Cr": [3.05, -3.05], "Te1": [0.09, -0.09], "Te2": [0.09, -0.09]}, "with_spin_orbit": {"sizes_of_spin_moments_μB": {"Cr": 3.05}}, "without_it_on_the_same_k_points": {"sizes_of_spin_moments_μB": {"Cr": 3.05}}, "list_of_orders": [{"order": "parallel spins", "energy_meV_per_magnetic_atom": 0}, {"order": "the ground state's order (spins opposed in none of the Cr–Cr pairs at 4.12 Å and all at 6.44 Å)", "energy_meV_per_magnetic_atom": 1.4}, {"order": "spins opposed in none of the Cr–Cr pairs at 4.12 Å and half at 6.44 Å", "energy_meV_per_magnetic_atom": 1.4}, {"order": "spins opposed in all of the Cr–Cr pairs at 4.12 Å and all at 6.44 Å", "energy_meV_per_magnetic_atom": 60}]}, "structure": {"cell": {"a": 8.176, "b": 8.669, "c": 9.616}, "sites": [["Sc", "4a", 0, 0, 0], ["Cr", "4c", 0.25, 0.25, 0.25], ["Te", "8h", 0, 0.0458, 0.2935], ["Te", "8i", 0.2274, 0.25, 0.9655]], "relaxed_in": "r²SCAN+rVV10", "starting_structure": "a calculated one from the Alexandria database"}, "ground_state": {"method": "r²SCAN+rVV10", "program": "dft", "energy_above_hull_meV_per_atom": 124}, "notes_on_the_results": {"notes": ["By their coarse meshes of k-points, the list's energies can be several meV off.", "The magnetic order is undecided, since the lowest states are too close to rank with confidence. One of them has a net moment of 2.6 μB per formula unit, and the values are for another. Spins are parallel out to 4.09 Å, and opposed in all of the Cr–Cr pairs at 6.47 Å and in all at 7.66 Å. The spins form alternating (001) layers, 4.8 Å apart.", "This is the lowest state found from 14 collinear starts. The list's distances and energies, per Cr, are from rougher runs with fewer k-points, on one structure close to the final one. With the two compared states relaxed and with the full k-points, this state lies 0.9 meV per Cr below parallel spins. The list leaves out further states, from +68 up."]}}